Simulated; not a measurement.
{"step": "Rh(acac)(cod)* + O* → Rh(acac)* + cyclo[CH(O)CH2CH2CHCHCH2CH2CH]*", "covered_by": "O*, 8 in the cell, or 5.1 a nm²", "abbreviations": {"acac": "acetylacetonate, C5H7O2", "cod": "1,5-cyclooctadiene, C8H12"}, "face": "Rh(111)", "about": "Part of a network of reactions for the thermal atomic layer deposition of Rh on itself. The slab was cut from the crystal at rev-vdW-DF2's lattice (a = 3.811 Å), and is 6.6 Å thick, with its lowest 50% of atoms held. In rev-vdW-DF2's tests of this slab with Cl, CO and an adatom, a finer k-mesh than the energies' moved an energy of adsorption by up to 0.01 eV (0.6%), a wider cell (where the site was the same) by 0.04 eV (2.1%), and more held layers by 0.06 eV (3.0%), where the percentages are of those energies' mean size. The clean slab has no moment in rev-vdW-DF2, but r²SCAN+rVV10 has a magnetic state that is 3 meV an atom lower, which isn't used.", "method": "Plane-wave PAW DFT in our DFT code. rev-vdW-DF2 made the structures and vibrations, from starts that learned potentials proposed, and r²SCAN+rVV10, optB88-vdW and RPBE are single points on those structures. optB88-vdW is close kin to rev-vdW-DF2, so their agreement shows little. RPBE has no dispersion, so it binds large fragments too weakly, to the slab and to each other. A star marks what is adsorbed. Energies are electronic, with no zero-point energy unless they say so. PET-MAD ran with D3 dispersion. The slab is Rh100, with its lowest 50 atoms held, in a cell of 1.57 nm² by 25 Å, with a dipole correction. Its k-mesh is 2×2 shifted for structures and 3×3 for energies, which are extrapolated from a Gaussian smearing of 0.2 eV. Each energy had a search for lower electronic states. rev-vdW-DF2's also tested for a magnet, and the other methods have spin only where it found one. In a bond or a structure the slab's atoms are marked (s) and the layer's (l), and z is from the slab's highest atom under the layer alone. Atoms count as bonded within 1.22 times the sum of their covalent radii plus 0.1 Å, and hollows of different stacking aren't told apart. Wavenumbers are with the slab held still, so by the reduced mass the stretch of a bond to one of its atoms is too low, by up to about half where that atom is much the lighter. The layer is held still too, so the stretch of a heavy atom's bond to one of its light atoms can be several times too low. The layer's copies are spectators, and whatever the equation names is added to them. Every structure has that same count, which stay whole on the slab but are arranged anew, and its energy is taken against the layer alone, as its own search arranged it, which needn't be the lowest way. What is added can squeeze the spectators into the rest of a small cell, which can cost more than on a wide face at this coverage. Only a metal atom that is added, bare or in a complex, may bond to spectators, and not if one of its ligands is their like. Any other bond to one counts as another species, and so as another step. Whether such a layer would form, or last at a process's temperature, isn't tested here. Each reactant and product is at its lowest found, in a cell of its own with the whole layer. But Rh(acac)(cod)* was sought by landing the free molecule, so a lower form may lie behind a barrier. A path may pass through such a form, and the values still count from the given one.", "the_layer_alone_in_rev-vdW-DF2": {"copies_by_their_bonds": {"O to 3 Rh": 8}}, "search": "The learned potential PET-MAD began 64 scans, tried tops in 96 further arrangements of the spectators, and refined the lowest. Another search began from a low pose of Rh(acac)(cod)* that DFT had relaxed. DFT tried only the lowest few paths, and a lower one may exist. Moves between sites, of the spectators too, are taken to be faster than the step.", "known_errors": ["Against 15 barriers of small molecules on Ru, Rh, Ir and NiAl, derived from measurements (three are those of functionals that match molecular beams, one of them RPBE), the mean absolute error was 0.41 eV (46% of the mean size) in rev-vdW-DF2, 0.50 (55%) in r²SCAN+rVV10, 0.35 (39%) in optB88-vdW and 0.16 (18%) in RPBE. On average rev-vdW-DF2 put the 7 from the gas 0.56 eV (77%) too low, the 5 splittings on the surface 0.29 eV (31%) too low and the 3 recombinations 0.28 eV (22%) too high. In rev-vdW-DF2, 29 differences between them of over 0.2 eV (0.87 on average) were 58% off, and 86% had the right sign. So rev-vdW-DF2 missed our pass mark (0.2 eV and 25%, with differences under 50% off and 85% right in sign). RPBE met it. Trends between faces are barely tested. No measured case had a halogen, a precursor or a large ligand, or was on Mo or a silicide.", "In all 26 whole reactions that were checked against tabulated enthalpies (of metal halides, carbonyls and RuO₄), all four methods put the way from the gaseous precursor to the film too far uphill, by a mean 1.6 to 1.9 eV a molecule (47% to 57% of the mean size). Their spread doesn't show this error, and how it's shared among the steps is unknown.", "That check is of clean faces. Among spectators only two values were checked, water's binding among O on Ru and CO's barrier to burning among O on Rh (with 0.44 of a layer, against the measured 0.5), and the mean absolute error was 0.18 eV (20% of the mean size) in rev-vdW-DF2, 0.33 (37%) in r²SCAN+rVV10, 0.18 (21%) in optB88-vdW and 0.27 (30%) in RPBE. These are too few for a pass.", "A lower arrangement may exist. A fragment that is no step's reactant has seldom had such a start.", "Of 161 random states and tops on covered faces, a search twice as long from another seed found one lower by over 0.1 eV for 29 (18%), by 1.12 eV at most, and only a higher one for 25. It found one for 1 of the 2 that had none.", "In 14 random cases with no spin in the narrower cells, VASP's r²SCAN+rVV10 gave the saddles' heights over their two ends within 0.008 eV of this program's on average (1.0% of their mean size), and 0.04 eV at worst."], "outcome": "On the lowest proposed path DFT couldn't converge this step's saddle, so the barrier is only an estimate, which may be too high or too low. The top is no stationary point: DFT relaxed it with its reacting coordinates held where PET-MAD's path was highest, and with springs on any other bond within the adsorbate that was about to part. ", "in_rev-vdW-DF2": {"apart": {"Rh(acac)(cod)*": "Rh to 2 Rh; C to 1 Rh (×3); O to 1 Rh (×2)", "O*": "O to 3 Rh"}, "at_the_top": {"bonds_to_the_slab_Å": {"Rh1–Rh(s)": [2.57, 2.8, 2.94], "C6–Rh(s)": [2.24], "O7–Rh(s)": [2.15], "C8–Rh(s)": [2.19], "C18–Rh(s)": [2.15], "O36–Rh(s)": [2.0, 2.0]}, "own_bonds_Å": {"C2–C6": 1.51, "Rh1–O7": 2.07, "C6–O7": 1.34, "C6–C8": 1.48, "C8–C10": 1.46, "C10–C11": 1.5, "Rh1–O15": 2.17, "C10–O15": 1.26, "Rh1–C16": 2.2, "Rh1–H17": 1.79, "C16–H17": 1.17, "C16–C18": 1.47, "C18–C20": 1.53, "C20–C23": 1.52, "Rh1–C26": 2.15, "C23–C26": 1.51, "Rh1–C28": 2.19, "C26–C28": 1.41, "C28–C30": 1.52, "C16–C33": 1.5, "C30–C33": 1.55}, "bader_charge_e": -0.32, "bader_charges_e": {"Rh1": 0.6, "C2": 0.02, "C6": 0.55, "O7": -1.0, "C8": -0.12, "C10": 0.83, "C11": 0.01, "O15": -1.08, "C16": -0.05, "C18": -0.1, "C20": 0.04, "C23": 0.04, "C26": -0.08, "C28": -0.08, "C30": 0.05, "C33": 0.06, "O36": -0.68}, "work_function_eV": {"the_layer_alone": 6.08, "with_it": 4.47}, "wavenumbers_cm-1": "356i 63 71 82 102 115 123 128 148 158 171 173 180 188 196 220 232 240 254 256 276 294 322 323 338 374 392 398 445 451 470 479 483 549 553 598 614 644 663 758 793 803 812 825 843 851 874 918 928 943 964 972 986 990 991 995 1005 1016 1022 1095 1120 1135 1147 1161 1170 1176 1192 1203 1234 1249 1257 1283 1306 1321 1334 1339 1342 1363 1365 1383 1408 1410 1412 1413 1423 1424 1444 1459 1498 2198 2744 2845 2890 2905 2907 2928 2940 2944 2951 2978 2990 3005 3010 3011 3014 3044 3044 3060", "to_the_nearest_spectators_Å": ["H9–O(l) 2.43", "H14–O(l) 2.43", "H24–O(l) 2.60"]}}, "notes": ["Some of the clean face's values are from a cell of another width.", "The clean face's top is no saddle."], "run_times": ["a search for a fragment's layers with the learned potential PET-MAD (133 atoms): 1,316 s on 16 vCPUs (AMD EPYC).", "anneals by molecular dynamics, and relaxations with a learned potential, and not DFT (108 atoms): 112 s on one shared H100.", "relaxations with a learned potential, and not DFT (108 atoms): 1 s on one shared H100.", "rev-vdW-DF2 relaxation of a slab in our DFT code, 4 runs (108 atoms): 73 to 109 s each on 16 vCPUs (AMD EPYC).", "rev-vdW-DF2 single point on a slab in our DFT code, with a search for lower electronic states, 4 runs (108 to 144 atoms): 47 to 1,148 s each on 16 vCPUs (AMD EPYC).", "a search for a fragment's poses with the learned potential PET-MAD (135 atoms): 2,110 s on 16 vCPUs (AMD EPYC).", "a search for a step's saddles with the learned potential PET-MAD, 3 runs (136 to 144 atoms): 7,546 to 8,985 s each on 16 vCPUs (AMD EPYC, Intel Xeon).", "a search for a fragment's poses among spectators with the learned potential PET-MAD (143 atoms): 2,056 s on 16 vCPUs (AMD EPYC).", "rev-vdW-DF2 search for a saddle and its ends in our DFT code, with the learned potential PET-MAD choosing the steps, 2 runs (144 atoms): 5,869 to 7,711 s each on 16 vCPUs (AMD EPYC, Intel Xeon).", "r²SCAN+rVV10 single point on a slab in our DFT code, with a search for lower electronic states, 2 runs (108 to 144 atoms): 278 to 891 s each on 16 vCPUs (AMD EPYC, Intel Xeon).", "optB88-vdW single point on a slab in our DFT code, with a search for lower electronic states, 2 runs (108 to 144 atoms): 90 to 134 s each on 16 vCPUs (AMD EPYC).", "RPBE single point on a slab in our DFT code, with a search for lower electronic states, 2 runs (108 to 144 atoms): 76 to 131 s each on 16 vCPUs (AMD EPYC).", "rev-vdW-DF2 force constants of an adsorbate by finite differences in our DFT code, 6 runs (144 atoms): 1,654 to 3,488 s each on 16 vCPUs (AMD EPYC, Intel Xeon)."]}